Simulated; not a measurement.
{"formula": "GaAs", "space_group": "F-43m", "property": "a dopant's or impurity's charge states, levels and formation energy", "of": {"defect": "N on As's site"}, "series": ["Guests on As's site in GaAs (F-43m)", "N on As's site in different crystals"], "results": {"r²SCAN": {"method": {"name": "r²SCAN supercell at one k-point, searched from several starting structures in PBEsol, corrected for its size, and set against HSE06's band edges, with the energies of the states that are stable or nearly so from a larger supercell of 128 atoms at four k-points", "program": "VASP 6.6.1 for the supercells and the alignment of the band edges, and our DFT code for the host's permittivities, gap in HSE06 and competing phases, with our own scripts for the search, the relaxations and the size correction", "known_error": "As it's run here, against 16 measured levels of s and p elements on a site (12 in Si or Ge), this method was 0.09 eV off on average, or 7% of the gap (34% at worst), where guessing mid-gap is 31% off. That passed our mark. It gave no value for 2 more. The tests of the method as it's run here weren't blind: the calculation, and our rules for which values count, were refined after results on those cases had been seen, though nothing was fitted to them. Formation energies were checked only for 8 interstitial 3d metals in Si, and were 0.43 eV (16%) from measured ones on average, and mostly too low.", "formation_energies": "They are VASP's, all raised by 0.11 eV, which is our DFT code's difference from it on single points at a charge of 0, each with its own elements. That is because VASP's PAW files here are lighter."}, "values": {"host_band_gap_in_HSE06_eV": 1.36, "stable_charges": [0], "transition_levels": [], "formation_energy_with_fermi_level_at_valence_band_top_eV": {"0": 1.8, "-1": 3.28}, "formation_energy_with_fermi_level_in_mid_gap_eV": 1.8, "growth_for_these_energies": {"favours_the_defect": "most", "chemical_potentials_from_elements_at_0_K_eV": {"N": -1.03, "As": -0.64}, "in_equilibrium_with": ["solid GaN from the Materials Project"]}}, "bader_charges": {"method": "Bader's partition of r²SCAN's density in our DFT code, on VASP's structures and spins, in units of e. They are usually much smaller than formal charges.", "by_the_cell's_charge": {"0": {"guest": -1.48, "atom_that_it_replaces": -0.77, "nearest_neighbours": [{"element": "Ga", "count": 4, "mean_charge": 0.96, "in_the_perfect_crystal": 0.77}]}}}, "second_code": {"method": "Our DFT code repeated the stable states in r²SCAN as single points on VASP's structures and spins, with its own PAW files and its own energies of the elements. It then searched each for a lower electronic state, with the spin free and the atoms held. The structures, the band edges, any change in a larger supercell and any hydrogen-like estimate are taken from the first calculation, so those aren't checked.", "formation_energy_from_the_elements_in_mid_gap": {"VASP_eV": 1.3, "dft_eV": 1.41, "difference_as_percent": 8.5}, "search_by_charge": {"0": "It found no state more than 0.05 eV lower."}}}, "HSE06": {"method": {"name": "HSE06 supercell at one k-point, with the atoms relaxed from where r²SCAN left them after a search in PBEsol, and corrected for its size, with r²SCAN's changes of energy in a larger supercell of 128 atoms at four k-points", "program": "Our DFT code, after the semilocal runs in VASP 6.6.1, with our own scripts for the search, the relaxations and the size correction", "known_error": "As it's run here, against 18 measured levels of s and p elements on a site (13 in Si or Ge), this method was 0.08 eV off on average, or 9% of the gap (36% at worst), and mostly too high, where guessing mid-gap is 32% off. That passed our mark. The tests of the method as it's run here weren't blind: the calculation, and our rules for which values count, were refined after results on those cases had been seen, though nothing was fitted to them."}, "values": {"host_band_gap_eV": 1.36, "stable_charges": [0], "transition_levels": []}}, "DD-RSH-CAM": {"method": {"name": "DD-RSH-CAM supercell at one k-point, with the atoms relaxed from where r²SCAN left them after a search in PBEsol, and corrected for its size, with r²SCAN's changes of energy in a larger supercell of 128 atoms at four k-points", "program": "Our DFT code, after the semilocal runs in VASP 6.6.1, with our own scripts for the search, the relaxations and the size correction", "known_error": "As it's run here, against 16 measured levels of s and p elements on a site (13 in Si or Ge), this method was 0.10 eV off on average, or 10% of the gap (42% at worst), and mostly too high, where guessing mid-gap is 31% off. That passed our mark. It gave no value for 2 more. The tests of the method as it's run here weren't blind: the calculation, and our rules for which values count, were refined after results on those cases had been seen, though nothing was fitted to them."}, "values": {"host_band_gap_eV": 1.57, "stable_charges": [0], "transition_levels": []}}}, "agreement": "The functionals r²SCAN, HSE06 and DD-RSH-CAM agree that this defect stays neutral, with no donor or acceptor level. These results aren't independent: the hybrids start from r²SCAN's structures and spins, or from each other's, and try no other charge, and r²SCAN takes HSE06's band edges.", "formation_energy_from_the_elements_in_mid_gap": {"about": "The guest comes from its element at 0 K, and any atom that it replaces returns to its own, so no compound limits their chemical potentials. The Fermi level is in the middle of HSE06's gap, and each method has its own lowest charge there. The elements have r²SCAN's structures and magnetic orders in each method, but for weak moments and moves worth under 0.05 eV, and any change that r²SCAN found in a larger supercell is added in each. Unless it's noted otherwise, the r²SCAN and rev-vdW-DF2 values are VASP's, shifted by our DFT code's difference from it on single points in r²SCAN. The HSE06 value comes from the same code and supercells as its levels, with no dispersion forces. The rev-vdW-DF2 value comes from single points in VASP on r²SCAN's structures and spins, at each charge within 0.5 eV of the lowest in r²SCAN. HSE06's and rev-vdW-DF2's formation energies haven't been checked against measurements.", "r²SCAN": {"program": "VASP, shifted towards our DFT code", "charge": 0, "energy_eV": 1.41}, "HSE06": {"program": "our DFT code", "charge": 0, "energy_eV": 1.56, "by_charge_with_fermi_level_at_valence_band_top_eV": {"0": 1.56}}, "rev-vdW-DF2": {"program": "VASP, shifted towards our DFT code", "charge": 0, "energy_eV": 0.9}, "agreement": {"on_the_sign": "they agree", "spread_eV": 0.66, "spread_as_percent_of_the_mean_size": 51}}, "explaining_quantities": {"about": "These are for the first supercell, and the charges that came out stable, except those whose energy is only an estimate. Each functional relaxes from the last one's structure, and stops once it's predicted to gain under 8 meV more (16 in r²SCAN, after its first step), so distances may be a few hundredths of an Å off its own minimum, or still the last one's. One k-point can split bonds that should be equal, by as much as 6% for a soft centre in a narrow gap, and so a splitting of that size doesn't show a real distortion. A guest's move off its site may be false too. Orbitals are Kohn–Sham ones at the supercell's one k-point, which misses the band edges, and count from that functional's own valence-band top with no correction for the cell's charge, so they aren't transition levels. The nearest atoms needn't all be bonded.", "host_band_edges_on_r²SCAN's_structure_with_the_mean_potentials_aligned": {"r²SCAN": {"valence_band_top_eV": 0.0, "conduction_band_bottom_eV": 0.93}, "HSE06": {"valence_band_top_eV": -0.17, "conduction_band_bottom_eV": 1.19}}, "host_static_permittivity_in_r²SCAN_principal_values": [13.6, 13.6, 13.6], "r²SCAN": {"moments_and_shares": "within VASP's atomic spheres", "nearest_atoms_of_the_replaced_atom_Å": {"Ga": [2.45, 2.45, 2.45, 2.45]}, "by_charge": {"0": {"no_atom_moved_in_this_functional": true, "nearest_atoms_Å": {"Ga": [2.09, 2.1, 2.1, 2.1]}, "guest_off_its_site_Å": 0.01, "largest_move_of_a_host_atom_Å": 0.36, "the_cell's_moment_μB": 0, "highest_filled_orbital": {"eV": -0.14, "percent_on_the_guest": 1}, "lowest_empty_orbital": {"eV": 1.07, "percent_on_the_guest": 12}}}}, "HSE06": {"moments_and_shares": "Hirshfeld's and Voronoi's, in our DFT code", "nearest_atoms_of_the_replaced_atom_Å": {"Ga": [2.45, 2.45, 2.45, 2.45]}, "by_charge": {"0": {"no_atom_moved_in_this_functional": true, "nearest_atoms_Å": {"Ga": [2.09, 2.1, 2.1, 2.1]}, "guest_off_its_site_Å": 0.01, "largest_move_of_a_host_atom_Å": 0.36, "the_cell's_moment_μB": 0, "highest_filled_orbital": {"eV": -0.2, "percent_on_the_guest": 1}, "lowest_empty_orbital": {"eV": 1.54, "percent_on_the_guest": 11}}}}, "DD-RSH-CAM": {"moments_and_shares": "Hirshfeld's and Voronoi's, in our DFT code", "nearest_atoms_of_the_replaced_atom_Å": {"Ga": [2.45, 2.45, 2.45, 2.45]}, "by_charge": {"0": {"nearest_atoms_Å": {"Ga": [2.09, 2.09, 2.09, 2.09]}, "guest_off_its_site_Å": 0.0, "largest_move_of_a_host_atom_Å": 0.37, "the_cell's_moment_μB": 0, "highest_filled_orbital": {"eV": -0.17, "percent_on_the_guest": 1}, "lowest_empty_orbital": {"eV": 1.56, "percent_on_the_guest": 10}}}}}, "structure": {"host": {"relaxed_in": "r²SCAN", "relaxed_by": "our DFT code", "cell": {"a": 5.668}, "sites": [["Ga", "4a", 0, 0, 0], ["As", "4c", 0.25, 0.25, 0.25]], "starting_structure": "a measured one from the Crystallography Open Database"}, "defect_in_r²SCAN": {"supercell_vectors_Å": [[-8.502, 0.0, 8.502], [0.0, 8.502, 8.502], [-8.502, 8.502, 0.0]], "the_16_nearest_atoms_from_the_guest_by_charge_Å": {"0": [["Ga", 1.21, 1.2, -1.21], ["Ga", -1.21, -1.21, -1.2], ["Ga", 1.21, -1.21, 1.21], ["Ga", -1.21, 1.2, 1.22], ["As", 2.77, -2.78, 0.0], ["As", 0.0, -2.78, -2.77], ["As", -2.78, -0.01, -2.77], ["As", 0.0, -2.78, 2.78], ["As", -2.78, -2.78, 0.01], ["As", -2.78, 2.78, 0.02], ["As", 2.78, 0.01, -2.78], ["As", 2.78, 0.0, 2.78], ["As", 0.02, 2.78, -2.78], ["As", 2.79, 2.78, -0.01], ["As", -2.78, 0.0, 2.79], ["As", -0.01, 2.78, 2.79]]}}}, "notes": {"on all the methods": ["Charges from +2 to −2 were calculated, in a supercell of 54 atoms whose images lie 12.0 Å apart. There, at one mean-value k-point, away from Γ, VASP relaxed 36 defect structures with PBEsol, and then, with r²SCAN, the best at each charge that the defect held. A relaxation stops, often at its first step in the second functional, once it is predicted to gain under 4 meV more in the first or 8 meV in the second (16 after its first step), and that gain is counted. One that runs out of steps may have up to 50 meV left. The size correction (after Kumagai and Oba) uses a static permittivity of 13.6. Of the structures in PBEsol, 20 began from random distortions, at charges of 0, −1 and −2. Where PBEsol left other forms near the best there, the lowest few were relaxed in r²SCAN too. That stage found no clearly lower state that is counted.", "An electron that might trap itself beside it wasn't sought.", "Only the nearest neighbours are listed, so longer bonds may be left out.", "Every value leaves out spin–orbit coupling, which in r²SCAN narrows the host's gap by 0.11 eV (11%).", "The host was relaxed with its symmetry kept. On a coarser k-mesh that both codes took, VASP's gap with the supercell's PAW files differs from our DFT code's in HSE06 by −0.016 eV (−1.2%), and in DD-RSH-CAM by −0.075 eV (−4.7%). The conduction-band bottom is set by our DFT code's gap, so depths below it from VASP's cells would change by as much against VASP's own.", "DD-RSH-CAM's share of exact exchange comes from the electronic permittivity in r²SCAN, and wasn't made self-consistent. Fitted to the screening in the random-phase approximation on r²SCAN's bands, its inverse range is 1.20 Å⁻¹.", "The search can still miss a lower structure. In 91 settled defects of a random sample, twelve further random starting structures at each charge that they held lowered the least energy at some Fermi level by over 0.1 eV in 11, in r²SCAN's first supercell. The median of those falls was 0.4 eV (17% of the gap), and the largest 1.9 eV. Counting unstable charges too, 27 of 424 states fell by over 0.1 eV. This record's values include no such further random structures.", "To scale any error here, 0.1 eV is 7.4% of this crystal's gap in HSE06. The tests and other runs of ours that the methods' notes cite mostly used earlier builds of the programs."], "on r²SCAN": ["Aligned by the mean electrostatic potential, HSE06's valence-band top lies 0.17 eV below r²SCAN's, and its conduction-band bottom 0.25 eV above r²SCAN's, whose gap is 0.93 eV with the supercell's settings. Unless it is said below, a deep level stays put while those edges move, so its depth changes by that edge's shift.", "With r²SCAN, VASP also relaxed the states that are stable or nearly so in a larger supercell, of 128 atoms whose images lie 16.0 Å apart, and corrected them likewise. That changed their energies by −0.18 eV at 0, −0.03 eV at −1 and +0.06 eV at −2. In that cell they and the perfect crystal were last relaxed with four k-points in place of one, which by itself changed their energies by up to 0.08 eV. The results include those changes, while the structures are the first cell's. Any other charge takes the change of the nearest one that was repeated. Counting from the valence-band top, the first cell alone gave (0/−1) at 1.32 eV. A still larger cell might move the formation energy by up to as much again, either way.", "The defect is neutral at every Fermi level, with no level in the gap. No negative state was found to be stable in the gap (though the crossing (0/−1) lies only 0.12 eV inside the conduction band).", "At a charge of 0, it has 4 Ga at 2.10 Å, where As had 4 Ga at 2.45 Å.", "These numbers aren't settled, and are only for information. With the Fermi level at the valence-band top, the formation energy came out at 5.01 eV at a charge of −2.", "With the Fermi level at the valence-band top, the formation energy is 4.22 eV at a charge of +2. By these runs that charge is never stable, and in a larger cell the defect may not keep it.", "N₂ is taken as no richer than at 1000 K and 1 bar, and all else is at 0 K.", "The chemical potentials rest on energies at 0 K in r²SCAN, by our DFT code, of the elements, the host and any competing phases, each relaxed within its symmetry and searched for lower magnetic states in small cells. Those phases were picked from lists of known and predicted crystals by earlier calculations and learned potentials' estimates, so one may have been missed. Unmeasured cells that seem to be only the host with a little of the guest weren't counted.", "The formation energy depends only on the difference between the two chemical potentials, and other pairs may give the same."], "on HSE06": ["Our DFT code then relaxed the perfect cell and four of the defect's structures in HSE06, on the same lattice. The perfect cell's atoms hardly moved. The valence-band top is the perfect cell's highest level, moved by HSE06's step from its k-point to the true top, and the gap of 1.4 eV is HSE06's by our DFT code.", "At each structure's end our DFT code searched for a lower electronic state, with the net spin free. The atoms were held in that search, so it can miss a state that is lower only once they have moved. For the states that count it found none more than 0.03 eV lower.", "With r²SCAN, VASP also relaxed the states that are stable or nearly so in a larger supercell, of 128 atoms whose images lie 16.0 Å apart, and corrected them likewise. That changed their energies by −0.18 eV at 0, −0.03 eV at −1 and +0.06 eV at −2. In that cell they and the perfect crystal were last relaxed with four k-points in place of one, which by itself changed their energies by up to 0.08 eV. HSE06 wasn't run in that cell, and its energies at those charges are given the same changes. Any other charge takes the change of the nearest one that was repeated.", "The defect is neutral at every Fermi level, with no level found in the gap. No positive state was found to be stable in the gap. No negative state was found to be stable in the gap (though the crossing (0/−1) lies only 0.25 eV inside the conduction band).", "Counting from the valence-band top, the study from r²SCAN's energies, in the same gap, has no level in the gap.", "At a charge of 0, it has 4 Ga at 2.10 Å, where As had 4 Ga at 2.45 Å.", "The defect's own relaxation in HSE06 gained 0.01 eV at +2, 0.00 eV at 0, 0.00 eV at −1 and 0.01 eV at −2."], "on DD-RSH-CAM": ["Our DFT code then relaxed the perfect cell and four of the defect's structures in DD-RSH-CAM, on the same lattice. The perfect cell's atoms hardly moved. The valence-band top is the perfect cell's highest level, moved by DD-RSH-CAM's step from its k-point to the true top, and the gap of 1.6 eV is DD-RSH-CAM's by our DFT code. DD-RSH-CAM's share of exact exchange falls from 100% at short range to 9% at long range, which is the inverse of the crystal's electronic permittivity, and is half way between at 0.4 Å.", "At each structure's end our DFT code searched for a lower electronic state, with the net spin free. The atoms were held in that search, so it can miss a state that is lower only once they have moved. For the states that count it found none more than 0.03 eV lower.", "With r²SCAN, VASP also relaxed the states that are stable or nearly so in a larger supercell, of 128 atoms whose images lie 16.0 Å apart, and corrected them likewise. That changed their energies by −0.18 eV at 0, −0.03 eV at −1 and +0.06 eV at −2. In that cell they and the perfect crystal were last relaxed with four k-points in place of one, which by itself changed their energies by up to 0.08 eV. DD-RSH-CAM wasn't run in that cell, and its energies at those charges are given the same changes. Any other charge takes the change of the nearest one that was repeated.", "The defect is neutral at every Fermi level, with no level found in the gap. No positive state was found to be stable in the gap. No negative state was found to be stable in the gap (though the crossing (0/−1) lies only 0.02 eV inside the conduction band).", "Counting from the valence-band top, the study from r²SCAN's energies, in HSE06's gap of 1.4 eV, has no level in the gap.", "At a charge of 0, it has 4 Ga at 2.09 Å, where As had 4 Ga at 2.45 Å.", "The defect's own relaxation in DD-RSH-CAM gained 0.02 eV at +2, 0.01 eV at 0, 0.01 eV at −1 and 0.02 eV at −2."]}, "run_times": ["HSE06 single point, with a search for lower states, in our DFT code (54 atoms): 340 s on 8 vCPUs (AMD EPYC).", "HSE06 relaxation, with a search for lower states, in our DFT code (54 atoms): 143 s on 8 vCPUs (AMD EPYC).", "HSE06 band edges of the host in our DFT code (2 atoms): 9 s on 16 vCPUs (AMD EPYC).", "HSE06 relaxation, with a search for lower states, in our DFT code, 4 runs (54 atoms): 15 to 28 s each on one H200.", "DD-RSH-CAM single point, with a search for lower states, in our DFT code (54 atoms): 361 s on 8 vCPUs (AMD EPYC).", "DD-RSH-CAM relaxation, with a search for lower states, in our DFT code (54 atoms): 197 s on 8 vCPUs (AMD EPYC).", "DD-RSH-CAM band edges of the host in our DFT code (2 atoms): 8 s on 16 vCPUs (AMD EPYC).", "DD-RSH-CAM relaxation, with a search for lower states, in our DFT code, 4 runs (54 atoms): 24 to 42 s each on one H200.", "HSE06 single point of a reference in our DFT code, 2 runs (2 atoms): 8 to 65 s each on 8 vCPUs (AMD EPYC).", "r²SCAN single point, with a search for lower states, in our DFT code, 2 runs (54 atoms): 45 to 118 s each on 8 vCPUs (AMD EPYC, Intel Xeon).", "r²SCAN single point of a reference in our DFT code, 2 runs (2 atoms): 3 to 7 s each on 8 vCPUs (AMD EPYC)."]}